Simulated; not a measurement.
{"formula": "MnTiF6", "space_group": "Fm-3m", "property": "effective masses", "method": {"name": "r²SCAN+U without spin–orbit coupling or phonons, as the bare bands' conductivity masses, averaged over each edge's carriers at 300 K", "program": "The DFT code and BoltzTraP2 26.3.1"}, "notes": ["The distance to the next band is the least at one k-point, among the states within 0.1 eV of the edge.", "The masses are averaged over magnetic domains.", "The moments are held in their order, which a real crystal may have lost at 300 K. Another order, even of nearly the same energy, can halve or double a heavy mass.", "These masses can depend strongly on the U, and with the same U two codes differed by a quarter in one of our tests. Real carriers in such a crystal may hop as small polarons, which are left out.", "The remaining notes are on the crystal's structure and ground state.", "In our tests on five chlorides and bromides, the gap in r²SCAN with a U was up to 1.5 eV too narrow. We have tested no fluoride, whose gap may be several eV too narrow.", "r²SCAN+U can choose the wrong magnetic order, or give one to a crystal that really has none."], "caution": "Some of these results are doubtful; see the notes after them.", "structure": {"cell": {"a": 7.951}, "sites": [["Mn", "4a", 0, 0, 0], ["Ti", "4b", 0.5, 0.5, 0.5], ["F", "24e", 0.2643, 0, 0]], "relaxed_in": "r²SCAN+U (U = 1.7 eV on Mn and 1.4 eV on Ti)", "starting_structure": "a calculated one from the Alexandria database"}, "values": {"electron_mass_mₑ": 26, "electron_density_of_states_mass_mₑ": 26, "effective_density_of_conduction_states_at_300_K_per_cm3": 3.3e+21, "distance_to_the_next_conduction_band_of_its_spin_eV": 0.0, "hole_mass_mₑ": 21, "hole_density_of_states_mass_mₑ": 22, "effective_density_of_valence_states_at_300_K_per_cm3": 2.6e+21, "distance_to_the_next_valence_band_of_its_spin_eV": 0.01}, "ground_state": {"method": "r²SCAN+U", "program": "dft", "energy_above_hull_meV_per_atom": 5, "magnetic_order": "antiferromagnetic"}, "notes_on_the_results": {"notes": ["The magnetic cell is twice as large as the crystal's primitive cell. That folds the bands, so the next band can be the same one, brought from another wavevector.", "The remaining notes are on the crystal's structure and ground state.", "The crystal lies 5 meV per atom above another structure of this formula, one from our own calculations in space group R-3."], "on_the_method": {"known_error": "We have no test on magnets or on bands as narrow as its electrons' and holes', whose masses depend strongly on the functional and the U, and whose real carriers often hop as small polarons."}}, "run_times": {"this_property": ["r²SCAN+U single point with band energies, 5 runs (16 atoms, 256 k-points, spin-polarised): from 11 s (bands at 1 k-point) to 33 s (bands at 320 k-points) on 16 vCPUs (AMD EPYC), summing to 1.8 min.", "BoltzTraP2, band interpolation and Boltzmann transport (16 atoms, 16 bands, 116 irreducible k-points): 7 s on 4 vCPUs (Intel Xeon).", "Together these used 30 vCPU-minutes."]}}